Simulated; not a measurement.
{"series": "Ions by the loss of NMe2 from WOₙ(NMe2)2, in the gas", "what_changes": "the number of O ligands, n", "about": "These values are gathered from the members' own records, and the series may have further members that aren't given here. A pair of members is compared in the methods that have both. The methods disagree on it if two put it in opposite orders, each by more than any stated margin, and it's otherwise too close to tell if one is within that margin. Signs are counted likewise. A percentage is null where the mean size is within the margin. Agreement between methods doesn't show that they're right.", "quantities": [{"quantity": "the threshold at 0 K of dissociative attachment, with the electron on what is lost, in eV", "methods_and_checks": ["A threshold is the least energy that an electron has to bring for the parts at rest, with no barrier or resonance calculated, and a negative one means that the step gives out energy. Single points in PySCF, in a triple-zeta basis with diffuse functions (quadruple zeta for CCSD(T)), on ωB97X-D3(BJ) structures, with a shared spin–orbit shift and, unless the value is vertical, zero-point energy. A member may never have been made. Each ion has the lowest form that any start reached. Other isomers weren't searched for, and may lie lower. Thresholds of attachment aren't checked against measurements."], "members": [{"member": "e⁻ + WO(NMe2)2 → WO(NMe2) + NMe2⁻", "ωB97M-V": 3.74, "PBE0-D3(BJ)": 3.59, "r²SCAN-D4": 3.58, "B2GP-PLYP-D3(BJ)": 3.99}, {"member": "e⁻ + WO2(NMe2)2 → WO2(NMe2) + NMe2⁻", "ωB97M-V": 3.32, "PBE0-D3(BJ)": 3.38, "r²SCAN-D4": 3.31, "B2GP-PLYP-D3(BJ)": 3.54}], "agreement": {"margin": 0.05, "all methods": {"on_each_member's_sign": {"agree": 2, "disagree": 0}, "on_each_pair's_order": {"agree": 1, "disagree": 0}}, "PBE0-D3(BJ) against ωB97M-V": {"on_each_member's_sign": {"agree": 2, "disagree": 0}, "on_each_pair's_order": {"agree": 1, "disagree": 0}, "mean_difference": -0.045, "mean_absolute_difference_as_percent_of_the_mean_size": 3.0, "mean_absolute_difference_in_changes_between_members_as_percent_of_their_mean_size": 50.0}, "r²SCAN-D4 against ωB97M-V": {"on_each_member's_sign": {"agree": 2, "disagree": 0}, "on_each_pair's_order": {"agree": 1, "disagree": 0}, "mean_difference": -0.085, "mean_absolute_difference_as_percent_of_the_mean_size": 2.4, "mean_absolute_difference_in_changes_between_members_as_percent_of_their_mean_size": 35.7}, "B2GP-PLYP-D3(BJ) against ωB97M-V": {"on_each_member's_sign": {"agree": 2, "disagree": 0}, "on_each_pair's_order": {"agree": 1, "disagree": 0}, "mean_difference": 0.235, "mean_absolute_difference_as_percent_of_the_mean_size": 6.7, "mean_absolute_difference_in_changes_between_members_as_percent_of_their_mean_size": 7.1}}}, {"quantity": "the threshold at 0 K of dissociative ionisation, in eV", "methods_and_checks": ["A threshold is the least energy that an electron has to bring for the parts at rest, with no barrier or resonance calculated, and a negative one means that the step gives out energy. Single points in PySCF, in a triple-zeta basis with diffuse functions (quadruple zeta for CCSD(T)), on ωB97X-D3(BJ) structures, with a shared spin–orbit shift and, unless the value is vertical, zero-point energy. A member may never have been made. Each ion has the lowest form that any start reached. Other isomers weren't searched for, and may lie lower. The check that follows covers only the members that are marked as within it. On 16 measured thresholds of dissociative ionisation (of halomethanes, three hydrides and three carbonyls), ωB97M-V is off by a mean of 0.25 eV (2.1%), which passes the limit of 3% that was set beforehand, as do its trends."], "members": [{"member": "e⁻ + WO(NMe2)2 → WO(NMe2)⁺ + NMe2 + 2 e⁻", "note": "The methods disagree on the spin of WO(NMe2)⁺: the triplet is lower in PBE0-D3(BJ) and r²SCAN-D4, by up to 0.11 eV. The relaxed WO(NMe2)⁺ is taken as the singlet in every method. In ωB97M-V, WO(NMe2)⁺ is a mixture of spins (⟨S²⟩ is 0.53, against 0.00 for a pure singlet), and no energy is corrected for that.", "ωB97M-V": 11.39, "PBE0-D3(BJ)": 11.24, "r²SCAN-D4": 11.09, "B2GP-PLYP-D3(BJ)": 11.42}, {"member": "e⁻ + WO2(NMe2)2 → WO2(NMe2)⁺ + NMe2 + 2 e⁻", "ωB97M-V": 12.03, "PBE0-D3(BJ)": 11.87, "r²SCAN-D4": 11.73, "B2GP-PLYP-D3(BJ)": 11.86}], "agreement": {"margin": 0.05, "all methods": {"on_each_member's_sign": {"agree": 2, "disagree": 0}, "on_each_pair's_order": {"agree": 1, "disagree": 0}}, "PBE0-D3(BJ) against ωB97M-V": {"on_each_member's_sign": {"agree": 2, "disagree": 0}, "on_each_pair's_order": {"agree": 1, "disagree": 0}, "mean_difference": -0.155, "mean_absolute_difference_as_percent_of_the_mean_size": 1.3, "mean_absolute_difference_in_changes_between_members_as_percent_of_their_mean_size": 1.6}, "r²SCAN-D4 against ωB97M-V": {"on_each_member's_sign": {"agree": 2, "disagree": 0}, "on_each_pair's_order": {"agree": 1, "disagree": 0}, "mean_difference": -0.3, "mean_absolute_difference_as_percent_of_the_mean_size": 2.6, "mean_absolute_difference_in_changes_between_members_as_percent_of_their_mean_size": 0.0}, "B2GP-PLYP-D3(BJ) against ωB97M-V": {"on_each_member's_sign": {"agree": 2, "disagree": 0}, "on_each_pair's_order": {"agree": 1, "disagree": 0}, "mean_difference": -0.07, "mean_absolute_difference_as_percent_of_the_mean_size": 0.9, "mean_absolute_difference_in_changes_between_members_as_percent_of_their_mean_size": 31.2}}}, {"quantity": "the threshold at 0 K of dissociative attachment, with the electron on what remains, in eV", "methods_and_checks": ["A threshold is the least energy that an electron has to bring for the parts at rest, with no barrier or resonance calculated, and a negative one means that the step gives out energy. Single points in PySCF, in a triple-zeta basis with diffuse functions (quadruple zeta for CCSD(T)), on ωB97X-D3(BJ) structures, with a shared spin–orbit shift and, unless the value is vertical, zero-point energy. A member may never have been made. Each ion has the lowest form that any start reached. Other isomers weren't searched for, and may lie lower. Thresholds of attachment aren't checked against measurements."], "members": [{"member": "e⁻ + WO(NMe2)2 → WO(NMe2)⁻ + NMe2", "note": "The methods disagree on the spin of WO(NMe2)⁻: the singlet is lower in r²SCAN-D4, by up to 0.02 eV. The relaxed WO(NMe2)⁻ is taken as the triplet in every method.", "ωB97M-V": 2.95, "PBE0-D3(BJ)": 3.02, "r²SCAN-D4": 3.12, "B2GP-PLYP-D3(BJ)": 3.32}, {"member": "e⁻ + WO2(NMe2)2 → WO2(NMe2)⁻ + NMe2", "ωB97M-V": 1.98, "PBE0-D3(BJ)": 2.15, "r²SCAN-D4": 2.16, "B2GP-PLYP-D3(BJ)": 2.31}], "agreement": {"margin": 0.05, "all methods": {"on_each_member's_sign": {"agree": 2, "disagree": 0}, "on_each_pair's_order": {"agree": 1, "disagree": 0}}, "PBE0-D3(BJ) against ωB97M-V": {"on_each_member's_sign": {"agree": 2, "disagree": 0}, "on_each_pair's_order": {"agree": 1, "disagree": 0}, "mean_difference": 0.12, "mean_absolute_difference_as_percent_of_the_mean_size": 4.9, "mean_absolute_difference_in_changes_between_members_as_percent_of_their_mean_size": 10.3}, "r²SCAN-D4 against ωB97M-V": {"on_each_member's_sign": {"agree": 2, "disagree": 0}, "on_each_pair's_order": {"agree": 1, "disagree": 0}, "mean_difference": 0.175, "mean_absolute_difference_as_percent_of_the_mean_size": 7.1, "mean_absolute_difference_in_changes_between_members_as_percent_of_their_mean_size": 1.0}, "B2GP-PLYP-D3(BJ) against ωB97M-V": {"on_each_member's_sign": {"agree": 2, "disagree": 0}, "on_each_pair's_order": {"agree": 1, "disagree": 0}, "mean_difference": 0.35, "mean_absolute_difference_as_percent_of_the_mean_size": 14.2, "mean_absolute_difference_in_changes_between_members_as_percent_of_their_mean_size": 4.1}}}]}